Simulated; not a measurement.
{"formula": "MnFe3", "space_group": "P6_3/mmc", "property": "surface energy and work function", "of": {"face": "(1 0 -1 1)", "terminations": ["half a plane of Fe, with 2 Fe at 0.56 Å beneath it as cut", "half a plane of Fe, with MnFe at 1.02 Å beneath it as cut"]}, "method": {"name": "r²SCAN on a slab", "program": "dft", "known_error": "In our r²SCAN tests on four faces of Fe and Ni, work functions were 0.25 to 1.0 eV too low, and Fe's mean surface energy matched measurement; other magnets' are untested."}, "notes": ["The slab was started in the crystal's magnetic order, and no other was tried at the face.", "The surface stress is rough: in our test on one face of a metal, it went from 0.8 to 1.9 N/m with the mesh and the thickness.", "The moments are sizes, for each element's outermost atoms, however deep those lie. Each is within a sphere whose radius is about 0.4 of its atom's shortest bond, so a change in that bond at the face changes the value by that alone.", "The cut leaves half of one plane on each side, and a face that ends in a whole plane can have very different values.", "The cut breaks 31.6 Fe–Fe (2.46 to 2.71 Å) and 31.6 Mn–Fe (2.59 to 2.61 Å) bonds per nm², for the two new faces together.", "The slab's two sides differ, so its energy and stress are their means, and any pair of numbers is in the order of the terminations.", "The slab is bare and stoichiometric. A learned potential (PET-OMat) chose its cut and starting positions, from which r²SCAN relaxed it, with its middle held. A reconstruction may have been missed, and no other thickness was tried.", "The remaining notes are on the crystal's structure and ground state.", "r²SCAN puts the magnetic metals Cr, Fe and Co too low in energy beside many of their compounds, so one that has been made can seem unstable, most of all where that element is among its competing phases.", "r²SCAN can give a metal moments that are too large, or that the real one lacks, and can choose the wrong order."], "caution": "The crystal's structure or ground state is in some doubt; see the notes after the results.", "structure": {"cell": {"a": 5.168, "c": 4.175}, "sites": [["Mn", "2c", "1/3", "2/3", 0.25], ["Fe", "6h", 0.8414, 0.6828, 0.25]], "relaxed_in": "r²SCAN", "starting_structure": "a calculated one from the Open Quantum Materials Database", "slab": {"atoms": 64, "thickness_A": 12.2, "surface_cell": {"a": 5.17, "b": 12.24, "gamma": 90.0}}}, "values": {"mean_surface_energy_J_per_m2": 2.23, "work_function_eV": [4.19, 4.21], "mean_tensile_surface_stress_averaged_over_directions_N_per_m": 0.7, "outer_atoms_move_out_from_slab_middle_A": [{"Fe": -0.11}, {"Fe": -0.15}], "moment_within_spheres_of_topmost_atoms_μB": [{"Fe": 2.94, "Mn": {"least": 3.7, "greatest": 4.1}}, {"Fe": 2.87, "Mn": 4.15}], "their_moment_within_spheres_in_the_crystal_μB": [{"Fe": 2.4, "Mn": 3.83}, {"Fe": 2.4, "Mn": 3.83}]}, "ground_state": {"method": "r²SCAN", "program": "dft", "energy_above_hull_meV_per_atom": 164, "magnetic_order": "ferrimagnetic"}, "notes_on_the_results": {"notes": ["Another cut of this face gives 2.19 J/m², as the mean of its two sides.", "The remaining notes are on the crystal's structure and ground state.", "Another structure of this formula, one from the Materials Project in space group P4/mmm, lies 85 meV per atom below the crystal."]}, "run_times": {"this_property": ["The learned potential PET-OMat, first guess at the structure, which DFT may not use (8 atoms): 12 s on 4 vCPUs (AMD EPYC).", "The learned potential PET-OMat, screening and relaxations of candidate slabs, 3 runs (at most 96 atoms): from 35 s (1 face) to 85 s (12 faces) on 16 vCPUs (AMD EPYC), summing to 2.8 min.", "r²SCAN relaxation in a fixed cell, 4 runs (spin-polarised, cell with vacuum): from 49 s (24 atoms, 63 k-points, 8 steps) to 11 min (64 atoms, 21 k-points, 11 steps) on 16 vCPUs (AMD EPYC), summing to 17 min.", "r²SCAN single point, 8 runs (spin-polarised): from 12 s (8 atoms, 1,936 k-points) to 5.4 min (64 atoms, 55 k-points, cell with vacuum) on 16 vCPUs (AMD EPYC), summing to 12 min.", "Together these used 8.6 vCPU-hours.", "These runs were for 4 cuts of its faces together."]}}